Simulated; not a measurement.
{"formula": "SrC2", "space_group": "I4/mmm", "property": "effective masses", "method": {"name": "r²SCAN without spin–orbit coupling or phonons, as the bare bands' conductivity masses, averaged over each edge's carriers at 300 K", "program": "The DFT code and BoltzTraP2 26.3.1", "known_error": "We have no test on bands as narrow as its holes', whose masses depend strongly on the functional, and whose real carriers often hop as small polarons, while in our tests the electrons' masses of 12 semiconductors were 8% off HSE06's."}, "notes": ["A carrier's mass is the harmonic mean over directions.", "The distance to the next band is the least at one k-point, among the states within 0.1 eV of the edge.", "Coordinates of k are in the reciprocal axes of the conventional cell.", "The remaining notes are on the crystal's structure and ground state.", "The gap in r²SCAN is typically 20 to 30% too narrow, by our tests."], "values": {"electron_mass_mₑ": 0.48, "electron_masses_by_direction_mₑ": {"in the ab plane": 0.58, "along c": 0.36}, "electron_density_of_states_mass_mₑ": 0.89, "effective_density_of_conduction_states_at_300_K_per_cm3": 2.1e+19, "conduction_bottom_at": "zone-boundary point k = (0.5, 0.5, 0)", "distance_to_the_next_conduction_band_eV": 4.32, "hole_mass_mₑ": 3.1, "hole_masses_by_direction_mₑ": {"in the ab plane": 3.8, "along c": 2.2}, "hole_density_of_states_mass_mₑ": 5.1, "effective_density_of_valence_states_at_300_K_per_cm3": 2.9e+20, "valence_top_at": "near k = (0.02, 0, 0.8)", "distance_to_the_next_valence_band_eV": 1.01}, "structure": {"cell": {"a": 4.101, "c": 6.806}, "sites": [["Sr", "2a", 0, 0, 0], ["C", "4e", 0, 0, 0.408]], "relaxed_in": "r²SCAN", "starting_structure": "a calculated one from the Materials Project"}, "ground_state": {"method": "r²SCAN", "program": "dft", "energy_above_hull_meV_per_atom": 11, "magnetic_order": "none"}, "run_times": {"this_property": ["r²SCAN single point with band energies, 7 runs (3 atoms, 144 k-points): from 3 s (bands at 89 k-points) to 7 s (bands at 320 k-points) on 4 vCPUs (AMD EPYC), summing to 33 s.", "BoltzTraP2, band interpolation and Boltzmann transport (3 atoms, 2 bands, 626 irreducible k-points): 44 s on 4 vCPUs (Intel Xeon).", "Together these used 5.1 vCPU-minutes."]}}